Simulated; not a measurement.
{"material": "amorphous Ni₅₆Si₂₃Mo₂₁", "nominal_atomic_percent": {"Mo": 21.0, "Ni": 56.0, "Si": 23.0}, "how_its_cells_were_made": "The learned potential PET-MAD-S 1.6 cooled 6 melts of about 100 atoms (starting temperature 2100 to 2300 K) at 23 to 26 K/ps, with its pressure corrected to DFT's, to 45% of their starting temperature, and then to 300 K in a few ps. VASP, in r²SCAN at one k-point, without spin, then relaxed each glass's atoms and volume at 0 K. So fast a quench leaves more disorder than a real glass has, and the composition may really crystallise or unmix.", "cell": "Number 2 of 6. One cell's values scatter about the glass's.", "atoms_in_the_cell": {"Mo": 21, "Ni": 56, "Si": 23}, "structure": {"method": "A learned potential's quench, relaxed in r²SCAN by VASP.", "cubic_cell_side_angstrom": 10.615, "positions_angstrom": {"Mo": [[10.2, 8.33, 3.42], [9.2, 10.06, 1.68], [3.88, 2.82, 5.25], [3.27, 6.32, 1.83], [0.53, 9.68, 10.29], [2.68, 7.75, 9.67], [7.9, 1.54, 5.31], [1.61, 5.01, 5.7], [0.53, 4.69, 8.33], [2.66, 1.02, 0.31], [1.49, 2.3, 4.71], [0.81, 7.5, 1.06], [5.89, 1.41, 6.62], [8.49, 5.98, 8.63], [2.05, 2.77, 7.19], [8.92, 7.74, 0.28], [9.77, 3.9, 6.39], [2.7, 0.26, 3.71], [1.01, 1.84, 2.01], [10.02, 9.34, 5.83], [0.73, 2.96, 10.36]], "Ni": [[6.56, 10.1, 2.6], [2.64, 4.35, 3.42], [1.53, 0.82, 8.66], [7.05, 8.45, 8.85], [0.03, 0.21, 3.99], [8.28, 3.97, 4.15], [5.12, 0.63, 4.16], [3.85, 9.06, 5.04], [5.07, 4.88, 3.66], [6.77, 8.88, 0.64], [1.5, 7.96, 5.4], [0.22, 7.1, 9.21], [1.94, 5.43, 10.3], [8.5, 10.06, 9.83], [3.17, 5.31, 8.05], [6.23, 3.97, 5.66], [1.14, 6.34, 3.47], [8.87, 3.58, 9.39], [6.96, 4.03, 2.15], [8.15, 7.82, 5.0], [5.25, 9.36, 7.17], [3.88, 2.24, 2.69], [5.7, 7.03, 5.14], [6.52, 6.61, 10.11], [3.97, 1.32, 8.65], [0.12, 4.16, 3.67], [2.81, 3.6, 1.07], [3.71, 0.51, 6.24], [7.74, 7.96, 2.63], [6.63, 0.61, 0.28], [8.3, 10.09, 4.12], [4.77, 3.51, 7.74], [9.95, 10.57, 8.01], [3.1, 9.22, 1.13], [7.8, 1.61, 2.58], [3.41, 6.61, 4.36], [4.36, 5.58, 10.14], [6.45, 4.24, 9.81], [9.43, 1.42, 0.11], [10.07, 6.84, 6.72], [10.15, 5.33, 0.04], [1.08, 9.9, 2.1], [1.5, 10.54, 6.04], [7.72, 9.84, 6.74], [6.04, 6.31, 1.8], [5.86, 5.72, 7.71], [8.13, 1.6, 8.0], [4.74, 9.7, 9.81], [9.45, 3.45, 1.62], [10.22, 1.38, 6.13], [4.89, 2.37, 0.33], [3.73, 7.37, 6.79], [9.32, 5.95, 2.41], [7.88, 5.63, 6.05], [1.07, 8.95, 7.82], [4.83, 8.3, 2.9]], "Si": [[6.21, 9.33, 4.86], [4.85, 4.34, 1.46], [4.92, 7.52, 8.68], [9.28, 8.45, 8.31], [4.29, 5.23, 5.98], [9.75, 5.92, 4.69], [7.2, 5.96, 3.75], [2.38, 8.33, 3.23], [3.11, 9.84, 8.08], [8.02, 5.27, 0.58], [6.08, 2.18, 9.07], [1.64, 6.84, 7.44], [7.03, 7.55, 6.89], [4.72, 0.24, 1.66], [6.06, 2.67, 3.8], [9.69, 2.21, 3.71], [10.32, 2.17, 8.26], [7.34, 3.79, 7.57], [4.81, 7.82, 0.58], [0.97, 4.8, 1.71], [3.17, 3.45, 9.45], [6.56, 10.57, 8.65], [7.56, 2.63, 0.49]]}}, "density": {"method": "The volume that VASP's r²SCAN gave after the learned potential's quench.", "known_error": "Against 31 measured amorphous metals it was 3% high on average, and its root-mean-square error in a change was 9%.", "g_per_cm3": 8.26}, "resistivity": {"method": "Calculated by the Kubo–Greenwood formula, in r²SCAN without spin, by our plane-wave PAW DFT code, at 500 eV on a shifted 3×3×3 mesh. The formula's delta function is broadened to a half-width of 0.1 eV at 1/e of its height. The conductivity is averaged over the axes. The structure is VASP's relaxed one, with no thermal motion, so the temperature enters only by the Fermi function. Spin–orbit coupling, localisation beyond the cell, and a real sample's impurities, voids and surfaces are left out.", "known_error": "It narrowly missed our bar on 93 measured amorphous metals with under 40% of Mn, Fe and Co. It was about 10% low on average, and the root-mean-square error of the logarithm was 26% (32% among films), against 53% for one constant. By a split made afterwards, the 71 that are based on transition metals give 21% against 28%, with 83% of clearly different pairs in the right order, where our bar is 85%. All ten that measure over 300 µΩ cm came out at 0.4 to 0.7 of that. Only one of the 93 held nitrogen, and none was a boride or phosphide of an early transition metal.", "at_300_k_microohm_cm": 161.0, "at_other_broadenings_microohm_cm": {"0.05 eV": 166.0, "0.2 eV": 156.0, "0.4 eV": 155.0}, "notes_on_the_results": {"cautions": ["Among the checked alloys that were calculated at 100 to 200 µΩ cm, one constant did as well as this method (22%), so a small difference from another such alloy may not be real."]}}, "density_of_states": {"method": "Our sums over the same levels, in r²SCAN without spin, by our plane-wave PAW DFT code, each broadened by exp(−x²/s²) with s = 0.15 eV, and counting both spins.", "known_error": "It wasn't checked against measurements. A measured Sommerfeld coefficient is larger than the bare one, by the electrons' coupling to vibrations and spins.", "at_the_fermi_level_per_ev_and_atom": 0.68}, "run_times": ["r²SCAN ground state and Kubo–Greenwood sums in our DFT code (100 atoms): 172 s on 16 vCPUs (AMD EPYC)."]}